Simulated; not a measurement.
{"formula": "Ba(OH)Br", "space_group": "Pnma", "property": "point defect", "of": {"defect": "interstitial Ba"}, "method": {"name": "r²SCAN supercell at one k-point, searched from several starting structures in PBEsol, corrected for its size, and set against HSE06's band edges", "program": "VASP 6.6.1, with our DFT code for the band edges and the permittivity, and pydefect 0.10.1 for the correction"}, "notes": ["Charges from +2 to 0 were calculated, in a supercell of 64 atoms whose images lie 11.6 Å apart. There, at one mean-value k-point, away from Γ, VASP relaxed four defect structures with PBEsol, and then, with r²SCAN, the best at each charge that the defect held. A relaxation stops, often at its first step in the second functional, once it is predicted to gain under 4 meV more in the first or 8 meV in the second, and that gain is counted. One that runs out of steps may have up to 50 meV left. The size correction (after Kumagai and Oba) uses a static permittivity of 7.3 to 12.3 by axis.", "Only its likeliest places were calculated, so a lower one may have been missed.", "The remaining notes are on the crystal's structure and ground state.", "The gap in r²SCAN is typically 20 to 30% too narrow, by our tests."], "caution": "Some of these results are doubtful; see the notes after them.", "structure": {"cell": {"a": 7.606, "b": 4.391, "c": 10.523}, "sites": [["Ba", "4c", 0.1966, 0.25, 0.0919], ["O", "4c", 0.3612, 0.25, 0.4624], ["H", "4c", 0.2645, 0.25, 0.4032], ["Br", "4c", 0.4654, 0.25, 0.8227]], "relaxed_in": "r²SCAN", "starting_structure": "a calculated one from the Materials Project"}, "values": {"stable_charges": null, "transition_levels": null, "formation_energy_with_fermi_level_at_valence_band_top_eV": null, "formation_energy_with_fermi_level_in_mid_gap_eV": null}, "ground_state": {"method": "r²SCAN", "program": "our DFT code", "energy_above_hull_meV_per_atom": 0, "magnetic_order": "none"}, "notes_on_the_results": {"notes": ["The band edges are HSE06's, by our DFT code, 5.7 eV apart. Aligned by the mean electrostatic potential, HSE06's valence-band top lies 0.63 eV below r²SCAN's, and its conduction-band bottom 0.12 eV above r²SCAN's, whose gap is 5.00 eV with the supercell's settings. Unless it is said below, a deep level stays put while those edges move, so its depth changes by that edge's shift.", "The defect's levels aren't settled, since at a charge of +2 and 0 the whole cell rearranged. Started from the same rearrangement, the perfect supercell gains nothing that matters in PBEsol, so the rearrangement is the defect's own, and reaches too far for this cell.", "These further numbers aren't settled. States at a charge of +2 and 0 aren't counted, since the whole cell rearranged. If they are counted, then by r²SCAN's own states, at +2 and 0, (+2/0) lies 0.41 eV below the conduction-band bottom. The formation energy in mid-gap is then 1.78 eV, under the conditions of growth that favour the defect most."], "on_the_method": {"known_error": "This sort of defect wasn't checked systematically, but donors' levels deeper than 0.1 eV were 0.4 eV from measured ones on average, and anion vacancies' 0.6 eV; formation energies were 0.5 eV off for Schottky and Frenkel pairs, nearly all in halides, and a like calculation of neutral oxygen vacancies was 0.8 eV off."}}, "run_times": {"this_property": ["Our DFT code, r²SCAN single point (16 atoms, 36 k-points): 8 s on 4 vCPUs (AMD EPYC).", "Our DFT code, HSE06 single point (16 atoms, 20 k-points): 41 s on 16 vCPUs (AMD EPYC).", "Our DFT code, r²SCAN single point with band energies (16 atoms, 72 k-points, bands at 4 k-points): 14 s on 4 vCPUs (AMD EPYC).", "Our DFT code, r²SCAN DFPT Γ-point phonons, permittivity and Born charges with their ground state (16 atoms, 36 k-points, further k-points of its own for the field's response): 35 s on 16 vCPUs (AMD EPYC).", "pydefect, finite-size charge corrections, 4 runs: 2 to 4 s each on 4 vCPUs (Intel Xeon), summing to 10 s.", "Its runs, timed or not, include those on the perfect crystal, and any on an element, but not those behind its hull of competing phases."]}}